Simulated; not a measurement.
{"formula": "RbAcPd6O8", "space_group": "Pm-3", "property": "electric field gradients and quadrupole couplings", "method": {"name": "r²SCAN", "program": "dft", "known_error": "In our tests on 74 crystals, 83 quadrupole couplings of various elements lay typically 10% from the measured ones, and within 25% four times in five, though small ones can be far off."}, "notes": ["The gradients are for atoms at rest. Vzz is the tensor's principal value of largest size. A coupling is the size of eQVzz/h, for the isotope's tabulated quadrupole moment Q (Stone, IAEA, INDC(NDS)-0833, 2021).", "The values leave out spin–orbit coupling."], "caution": "The crystal's structure or ground state is in some doubt; see the notes after the results.", "values": {"sites": {"Rb": {"Vzz_1e21_V_per_m2": 0.0}, "Ac": {"Vzz_1e21_V_per_m2": 0.0}, "Pd": {"Vzz_1e21_V_per_m2": null}, "O": {"Vzz_1e21_V_per_m2": -15.7, "asymmetry": 0.0, "Vzz_axis": "along ⟨111⟩", "isotope": "17O", "quadrupole_coupling_size_MHz": 9.74, "highest_NQR_line_MHz": 2.92}}}, "structure": {"cell": {"a": 5.94}, "sites": [["Rb", "1a", 0, 0, 0], ["Ac", "1b", 0.5, 0.5, 0.5], ["Pd", "6f", 0.2471, 0, 0.5], ["O", "8i", 0.2553, 0.2553, 0.2553]], "relaxed_in": "r²SCAN", "starting_structure": "a guess, made by putting other elements into a known structure and scaling its cell"}, "ground_state": {"method": "r²SCAN", "program": "dft", "energy_above_hull_meV_per_atom": 62, "magnetic_order": "none"}, "notes_on_the_results": {"notes": ["In 10²¹ V/m², Vzz comes out as −11.2 (asymmetry 0.05) at Pd. That isn't given as a value, since it's what is left of large parts that cancel, on which our codes have disagreed.", "Among the atoms of O, Vzz lies along 4 different directions.", "By Löwdin's projections, O's p orbital along the axis of Vzz holds 1.84 electrons, and the two across it 1.52 each on average. These counts move charge from anions to cations, so they compare only between sites with like neighbours, and to about 0.03 electron. In our tests such counts followed large changes of a gradient, but not always those of about 10%.", "The remaining notes are on the crystal's structure and ground state.", "The ground state's bands, in r²SCAN, touch or overlap only slightly, and that functional can close a real gap."]}, "run_times": {"this_property": ["r²SCAN single point with electric field gradients (16 atoms, 1,024 k-points): 7 s on 16 vCPUs (AMD EPYC).", "r²SCAN single point with electric field gradients (16 atoms, 432 k-points): 40 s on 4 vCPUs (Intel Xeon).", "r²SCAN single point (16 atoms, 432 k-points): 46 s on 4 vCPUs (Intel Xeon).", "Together these used 7.6 vCPU-minutes."]}}